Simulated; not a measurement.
{"formula": "La2MgTiO6", "space_group": "P2_1/c", "property": "point defect", "of": {"defect": "N on O's site", "site": ["O", "4e", 0.2635, 0.7087, 0.0404]}, "method": {"name": "r²SCAN supercell at one k-point, searched from several starting structures in PBEsol, relaxed in VASP, given its energies by single points in our DFT code, corrected for its size, and set against HSE06's band edges", "program": "VASP 6.6.1 for the supercells' structures, with our DFT code for their energies, our DFT code for the band edges and the permittivity, and pydefect 0.10.1 for the correction", "known_error": "Twenty-four acceptors' levels were 0.26 eV from measured ones on average, and mostly too deep; formation energies were 0.5 eV off for Schottky and Frenkel pairs, nearly all in halides, and a like calculation of neutral oxygen vacancies was 0.8 eV off. All those tests but the oxygen vacancies' had VASP's energies for the supercells, and not our DFT code's. The cells weren't relaxed again in our DFT code, which would usually change the energies only slightly. A capture's relaxation and emission peak are more sensitive to that."}, "notes": ["No charge more positive than +3 was calculated, though it may reach one, so a level may be missing, and the formation energy too high. Only the nearest neighbours are listed, so longer bonds may be left out. In such a compound of Ti, HSE06's gap may be too wide as well as too narrow, and the levels' depths err with it. The edges' error also passes into the formation energies of charged states, and of those with a shallow or localised carrier.", "The remaining notes are on the crystal's structure and ground state.", "In a wide-gap oxide of Ti, V, Nb, Ta, Mo or W, the gap in r²SCAN is typically 0 to 15% below the measured edge of absorption, by our tests."], "values": {"host_band_gap_eV": 4.94, "stable_charges": null, "transition_levels": [{"charges": "+3/+2", "above_valence_band_eV": null, "below_conduction_band_eV": null}, {"charges": "+2/0", "above_valence_band_eV": null, "below_conduction_band_eV": null}, {"charges": "0/-1", "above_valence_band_eV": null, "below_conduction_band_eV": null}], "formation_energy_with_fermi_level_at_valence_band_top_eV": {"+3": null, "+2": null, "+1": null, "0": 2.33, "-1": 4.12}, "formation_energy_with_fermi_level_in_mid_gap_eV": 1.65, "growth_for_these_energies": {"favours_the_defect": "most", "chemical_potentials_from_elements_at_0_K_eV": {"N": -1.03, "O": -4.23}, "in_equilibrium_with": ["N₂ gas at 1000 K and 1 bar", "solid MgO from the Materials Project", "solid La₂O₃ from the Materials Project", "solid TiN from the Materials Project"]}, "unpaired_electrons": {"+3": null, "+2": null, "0": 1, "-1": 0}, "capture_of_a_carrier": {"charge_before": 0, "captures": "electron", "zero_phonon_line_eV": 3.16, "relaxation_energy_eV": 1.02, "mean_phonon_energy_meV": 60, "huang_rhys_factor": null, "classical_barrier_to_nonradiative_capture_eV": null, "emission_peak_if_radiative_eV": 2.13, "emission_width_at_300_K_eV": 0.64}}, "structure": {"cell": {"a": 5.559, "b": 5.587, "c": 9.624, "beta": 125.19}, "sites": [["La", "4e", 0.2562, 0.032, 0.7495], ["Mg", "2a", 0, 0, 0], ["Ti", "2d", 0.5, 0, 0.5], ["O", "4e", 0.1795, 0.0172, 0.257], ["O", "4e", 0.2635, 0.7087, 0.0404], ["O", "4e", 0.3341, 0.2212, 0.0421]], "relaxed_in": "r²SCAN", "starting_structure": "a measured one from the Crystallography Open Database"}, "ground_state": {"method": "r²SCAN", "program": "our DFT code", "energy_above_hull_meV_per_atom": 0, "magnetic_order": "none"}, "notes_on_the_results": {"notes": ["Charges from +3 to −1 were calculated, in a supercell of 80 atoms whose images lie 11.1 Å apart. There, at one mean-value k-point, away from Γ, VASP relaxed 22 defect structures with PBEsol, and then, with r²SCAN, the best at each charge that the defect held. A relaxation stops, often at its first step in the second functional, once it is predicted to gain under 4 meV more in the first or 8 meV in the second, and that gain is counted. One that runs out of steps may have up to 50 meV left. The size correction (after Kumagai and Oba) uses a static permittivity of 30 to 33 by axis. Of three sites it is on the one that is lowest at a charge of −1, by 0.01 and 0.03 eV in PBEsol. Its other charges were started only there, and on another site its levels may differ.", "Aligned by the mean electrostatic potential, HSE06's valence-band top lies 0.71 eV below r²SCAN's, and its conduction-band bottom 0.55 eV above r²SCAN's, whose gap is 3.68 eV with the supercell's settings. Unless it is said below, a deep level stays put while those edges move, so its depth changes by that edge's shift.", "The formation energies and levels are from single points in our DFT code with r²SCAN, at the same k-point, on the structures that VASP relaxed: the perfect cell's and the defect's at charges of +3, +2, +1, 0 and −1. The elements' energies are our DFT code's too, as the chemical potentials are. The structures, the spins, the orbitals that decide which states count and the relaxation that follows a capture are VASP's. So are r²SCAN's own gap and band edges above, and the energy by which the perfect crystal traps a carrier, which therefore compares only roughly with the energies here.", "At a charge of −1, it has 1 Ti at 1.84 Å, 1 Mg at 2.09 Å and 3 La at 2.45 to 2.72 Å, where O had 1 Ti at 1.96 Å, 1 Mg at 2.07 Å and 3 La at 2.44 to 2.80 Å. At a charge of 0, with one unpaired electron and 65% of the atoms' spin on one N, it has 1 Ti at 2.01 Å, 1 Mg at 2.11 Å and 3 La at 2.49 to 2.77 Å, where O had 1 Ti at 1.96 Å, 1 Mg at 2.07 Å and 3 La at 2.44 to 2.80 Å. At a charge of +2, with one unpaired electron and 56% of the atoms' spin on one N, it has 1 O at 1.38 Å, 1 Ti at 1.98 Å and 2 La at 2.44 to 2.53 Å, where O had 1 Ti at 1.96 Å, 1 Mg at 2.07 Å and 3 La at 2.44 to 2.80 Å (of which 1 La is now 3.96 Å away and 1 Mg is now 3.06 Å away), and lies 1.1 Å off the site. At a charge of +3, it has 2 O at 1.46 Å, 1 Ti at 1.93 Å and 1 La at 2.38 Å, where O had 1 Ti at 1.96 Å, 1 Mg at 2.07 Å and 3 La at 2.44 to 2.80 Å (of which 2 La are now 2.91 to 4.05 Å away and 1 Mg is now 3.14 Å away), and lies 1.3 Å off the site.", "At a charge of 0 the defect can capture an electron from the conduction-band bottom, which frees 3.16 eV. The atoms then move, by 2.2 amu^½ Å in mass-weighted distance, and give 1.02 eV to phonons, so the emission peaks at 2.13 eV. Of that relaxation, 0.35 eV is the correction for the cell's size, mostly for the ions' polarisation beyond it. The motion and its forces are only those within the cell. By the forces that set off that motion, the phonons' mean energy is 60 meV. That makes the band 0.58 eV wide at half its height in the cold, and 0.64 eV at 300 K. The classical barrier to capture and the Huang–Rhys factor are too sensitive to the small forces that were left on the initial structure to be given. Any error in HSE06's gap passes into these energies. Stiff modes rule the phonons' mean energy, so a Huang–Rhys factor made from it would be a lower bound. The electron is taken from its band's edge, though by this method it first traps itself in this crystal, by 0.62 eV, which would lower the zero-phonon line by as much. In our tests in GaN, this method's emission peaks were 0.15 to 0.9 eV too low.", "N₂ and O₂ are taken as no richer than at 1000 K and 1 bar, and all else is at 0 K. With the Fermi level near enough to the valence-band top, or less than 0.82 eV below the conduction-band bottom, its energy is below zero, so it would form until it had pushed the Fermi level back.", "With two or more holes, this defect may have a lower structure than the search found, since the atoms around it can then bond or move in more ways than were tried. So the values that this is likeliest to change aren't given, and the others are for the structures that were found."]}, "run_times": {"this_property": ["Our DFT code, r²SCAN single point, 7 runs: from 18 s (20 atoms, 36 k-points) to 56 s (80 atoms, 1 k-point, spin-polarised, charged cell) on 4 vCPUs, summing to 4.1 min.", "Our DFT code, HSE06 single point with band energies (20 atoms, 24 k-points, bands at 3 k-points): 62 s on 16 vCPUs (AMD EPYC).", "Our DFT code, r²SCAN single point with band energies (20 atoms, 72 k-points, bands at 4 k-points): 31 s on 4 vCPUs (AMD EPYC).", "Our DFT code, r²SCAN DFPT Γ-point phonons, permittivity and Born charges with their ground state (20 atoms, 36 k-points, further k-points of its own for the field's response): 52 s on 16 vCPUs (AMD EPYC).", "pydefect, finite-size charge corrections, 26 runs: 2 to 4 s each on 4 vCPUs (AMD EPYC), summing to 69 s.", "Its runs, timed or not, include those on the perfect crystal, and any on an element, but not those behind its hull of competing phases."]}}